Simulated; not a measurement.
{"material": "amorphous Sb₃₅As₂₀Sn₁₅Se₃₀", "nominal_atomic_percent": {"As": 20.0, "Sb": 35.0, "Se": 30.0, "Sn": 15.0}, "how_its_cells_were_made": "A learned potential (a NEP) cooled 6 melts of about 100 atoms (starting temperature 1200 K) at 0.7 to 2.1 K/ps, under 0.3 GPa, and another, PET-MAD, annealed them. VASP, in r²SCAN+rVV10 without spin, then relaxed each glass's atoms and volume at 0 K. The melts were cooled under a load, which was chosen to bring six trial glasses near their measured densities. So fast a quench leaves more disorder than a real glass has, and the composition may really crystallise or unmix.", "remarks": ["Some of these results are doubtful; see the notes after them."], "cell": "Number 3 of 5. One cell's values scatter about the glass's.", "atoms_in_the_cell": {"As": 20, "Sb": 34, "Se": 30, "Sn": 15}, "structure": {"method": "A learned potential's quench, last relaxed in r²SCAN+rVV10 by our DFT code.", "cubic_cell_side_angstrom": 14.183, "positions_angstrom": {"As": [[8.26, 12.98, 9.84], [3.55, 6.08, 13.87], [3.9, 5.33, 10.44], [10.76, 1.58, 4.9], [9.09, 2.5, 3.31], [5.89, 6.87, 14.18], [4.68, 8.86, 5.23], [2.58, 1.98, 3.17], [6.11, 4.47, 11.12], [0.43, 3.64, 0.55], [4.26, 7.64, 11.19], [7.33, 10.19, 2.53], [0.42, 13.41, 5.71], [5.81, 2.16, 10.25], [5.04, 9.42, 2.87], [6.85, 8.17, 6.21], [5.45, 6.96, 2.43], [7.02, 5.72, 9.09], [3.87, 5.01, 1.89], [5.96, 4.33, 4.81]], "Sb": [[7.56, 3.67, 6.97], [1.79, 1.33, 0.72], [1.45, 4.56, 2.88], [6.94, 4.39, 0.55], [12.72, 3.31, 4.2], [7.7, 5.55, 3.16], [13.14, 10.1, 1.04], [8.51, 8.87, 14.04], [1.0, 7.92, 7.82], [9.94, 12.57, 1.95], [11.62, 13.35, 4.15], [6.78, 8.15, 10.27], [3.79, 8.58, 8.66], [0.82, 1.83, 5.39], [2.58, 12.95, 4.15], [12.14, 12.63, 0.08], [2.28, 8.4, 0.41], [7.69, 10.44, 7.52], [10.05, 1.64, 13.29], [2.99, 12.29, 0.27], [10.94, 5.27, 9.81], [9.75, 6.95, 7.67], [13.68, 13.86, 2.22], [4.59, 5.85, 7.84], [8.44, 0.77, 1.32], [12.74, 4.58, 7.61], [11.36, 7.76, 3.77], [6.69, 11.57, 11.48], [13.77, 1.12, 10.11], [4.27, 0.54, 11.82], [9.54, 4.53, 13.45], [7.0, 1.82, 4.79], [10.71, 12.18, 10.49], [12.52, 2.24, 1.55]], "Se": [[0.96, 12.29, 12.76], [10.43, 9.82, 9.33], [12.82, 3.01, 11.54], [10.79, 4.93, 1.5], [11.08, 8.42, 0.57], [0.18, 6.98, 1.91], [12.36, 10.16, 3.56], [5.15, 13.07, 2.34], [0.98, 9.77, 5.86], [9.53, 2.26, 9.08], [14.11, 10.43, 9.47], [1.65, 6.18, 5.86], [2.1, 2.04, 10.11], [11.64, 13.32, 8.34], [11.95, 7.74, 6.43], [4.66, 12.77, 9.71], [12.8, 6.77, 10.76], [6.35, 13.61, 13.07], [8.71, 7.42, 11.85], [4.22, 10.19, 13.54], [13.05, 2.02, 7.71], [6.08, 12.1, 6.27], [3.73, 0.65, 6.66], [0.86, 5.06, 8.79], [1.03, 8.25, 12.33], [4.08, 2.35, 13.95], [8.94, 11.19, 13.03], [9.75, 4.8, 6.12], [1.67, 11.18, 2.31], [9.59, 11.0, 5.78]], "Sn": [[2.69, 3.2, 7.56], [9.31, 0.29, 7.32], [2.16, 10.49, 11.16], [7.36, 12.65, 3.82], [12.47, 9.37, 11.35], [1.0, 4.45, 11.44], [6.03, 0.13, 7.96], [3.39, 11.1, 6.27], [2.06, 8.05, 4.08], [12.72, 6.09, 14.1], [2.08, 13.15, 8.06], [12.16, 10.7, 7.29], [8.7, 8.89, 4.35], [5.25, 1.55, 2.23], [8.15, 1.15, 11.12]]}}, "density": {"method": "The volume that VASP's r²SCAN+rVV10 gave after the learned potential's quench.", "known_error": "It was about 4% under the measured density in 32 chalcogenide glasses and films.", "g_per_cm3": 5.7}, "thermal_conductivity": {"method": "Calculated by the harmonic theory of Allen and Feldman, in r²SCAN+rVV10 without spin, by our plane-wave PAW DFT code. That relaxed the cell's atoms again at its volume, to 0.003 eV/Å, and found its force constants by perturbation theory, at 300 eV and Γ. They were interpolated to 4×4×4 wavevectors, with the long-ranged forces of the Born charges. A mode's diffusivity sums its couplings to the others by the heat flux, and we gave that sum's delta function a Gaussian's standard deviation of 0.36 meV, which is four spacings of the lower half of the modes. The modes have Bose–Einstein statistics, and the structure is frozen at every temperature. Anharmonicity, the long free paths of sound waves, any electrons' heat and a film's interfaces are left out.", "known_error": "It usually reads low, and it failed its check on changes. For about 35 chalcogenide glasses and films at room temperature, it gave a median of about 0.75 of the measured value, and 0.6 to 1.15 for eight in ten. Most bulk selenides read about 0.7, as did Ge₂Sb₂Te₅, the best-measured film, while one laboratory's films and two Te-rich glasses mostly read high. It followed the changes among bulk Ge–Ga–Se glasses, but among like tellurides it did worse than assuming none. Other temperatures are unchecked, and many such glasses soften or crystallise below 600 K.", "at_300_k_w_per_m_k": 0.179, "along_x_y_and_z_at_300_k_w_per_m_k": [0.19, 0.183, 0.165], "by_temperature_w_per_m_k": {"100 K": 0.163, "150 K": 0.173, "200 K": 0.176, "250 K": 0.178, "300 K": 0.179, "400 K": 0.18, "500 K": 0.181, "600 K": 0.181}}, "dielectric_response": {"method": "Perturbation theory in r²SCAN+rVV10 by our DFT code, on one shifted k-point, with the ions' part from the harmonic modes at Γ. One soft mode can dominate that part in a cell.", "known_error": "These weren't checked against measurements, and defect levels in a quenched cell's gap can inflate them. In 99 chalcogenide cells the electronic constant was a median 6% above that of a method in VASP, and the static one 9%. In this cell, the program warned that the k-points may be too few for this response.", "electronic_dielectric_constant": 21.5, "static_dielectric_constant": 43.7, "mean_born_charges_e": {"As": -0.84, "Sb": 1.85, "Se": -3.07, "Sn": 3.07}}, "notes_on_the_results": {"remarks": ["1 of the 6 melts showed Bragg peaks at first, and ended amorphous only when cooled again, faster.", "1 of the 6 melts ended with crystallites or stacked layers, and is left out."]}, "run_times": ["r²SCAN+rVV10 relaxation, perturbation theory with a field and Allen–Feldman sums in our DFT code (99 atoms): 930 s on 16 vCPUs (AMD EPYC)."]}